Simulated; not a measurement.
{"formula": "C4H10Hg2O6P2", "space_group": "P2_1/c", "property": "Bader charges", "method": {"name": "r²SCAN+rVV10, with Bader's analysis of the density", "program": "our DFT code", "known_error": "In our tests on over 100 crystals, our DFT code's and VASP's mean charges of an element differed by 0.01 e in the median, and by about 0.3 e at most, in perchlorates, where our DFT code's match a calculation with all the electrons."}, "notes": ["Sites are numbered by element in the order of the structure's list, and are given only where an element's atoms differ by 0.05 e or more.", "A Bader charge is not an oxidation state: in a salt it's usually smaller, and in an alloy it also counts how the atoms share the space.", "Our own script averages the atoms' charges, and gives any maximum of the density on a bond between two like atoms of a non-metal or metalloid to those atoms.", "The values leave out spin–orbit coupling.", "The remaining notes are on the crystal's structure and ground state.", "The gap in r²SCAN+rVV10 is typically 20 to 30% too narrow, by our tests."], "values": {"mean_charges_e": {"Hg": 0.69, "H": 0.15, "C": -0.32, "P": 3.66, "O": -1.49}, "charges_of_unlike_sites_e": {"H1": 0.67, "H2": 0.01, "H3": 0.01, "H4": 0.03, "H5": 0.04, "C1": -0.68, "C2": 0.03, "O1": -1.52, "O2": -1.46, "O3": -1.48}, "mean_basin_volumes_Å3": {"Hg": 24.0, "H": 5.5, "C": 9.2, "P": 3.5, "O": 16.5}}, "structure": {"cell": {"a": 9.354, "b": 7.751, "c": 6.833, "beta": 96.17}, "sites": [["Hg", "4e", 0.0552, 0.1429, 0.0522], ["H", "4e", 0.2108, 0.6501, 0.8139], ["H", "4e", 0.3566, 0.5902, 0.5199], ["H", "4e", 0.3764, 0.1304, 0.9755], ["H", "4e", 0.4664, 0.6532, 0.1996], ["H", "4e", 0.473, 0.0695, 0.6568], ["C", "4e", 0.4148, 0.5304, 0.2292], ["C", "4e", 0.4231, 0.0036, 0.9504], ["P", "4e", 0.2324, 0.5352, 0.115], ["O", "4e", 0.1565, 0.6936, 0.1822], ["O", "4e", 0.1653, 0.1349, 0.6691], ["O", "4e", 0.2404, 0.5394, 0.8857]], "relaxed_in": "r²SCAN+rVV10", "starting_structure": "a measured one from the Crystallography Open Database"}, "ground_state": {"method": "r²SCAN+rVV10", "program": "our DFT code", "energy_above_hull_meV_per_atom": 65, "magnetic_order": "none"}, "run_times": {"this_property": ["Our DFT code, r²SCAN+rVV10 single point with Bader charges (48 atoms, 80 k-points): 22 s on 16 vCPUs (AMD EPYC)."]}}